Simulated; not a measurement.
{"formula": "BiCuW2O8", "space_group": "P-1", "property": "point defect", "of": {"defect": "O vacancy", "site": ["O", "2i", 0.4965, 0.7255, 0.9244]}, "method": {"name": "HSE06 supercell at one k-point, with the atoms held where r²SCAN left them after a search in PBEsol, and corrected for its size", "program": "VASP 6.6.1, with our DFT code for the band gap and the permittivities, and pydefect 0.10.1 for the correction", "known_error": "Seven anion vacancies' levels were 0.5 eV from measured ones on average."}, "notes": ["The remaining notes are on the crystal's structure and ground state.", "A measured crystal that otherwise matches it is reported with a distortion to a lower symmetry, which the calculated one lacks.", "r²SCAN binds monovalent Cu in oxides too weakly against divalent Cu and the metal, by about 0.1 eV for each Cu atom in our test against measurement. So it makes Cu₂O unstable against CuO and Cu, though the real one is stable.", "r²SCAN puts Cu's and Ag's filled d levels too high, so such a compound's gap is typically 0.8 to 1.5 eV too narrow, and can close.", "With spin–orbit coupling a gap in r²SCAN is usually too narrow, so it needn't be nearer the real one than the gap without."], "caution": "Some of these results are doubtful; see the notes after them.", "structure": {"cell": {"a": 5.01, "b": 6.052, "c": 6.161, "alpha": 109.45, "beta": 92.08, "gamma": 112.49}, "sites": [["Bi", "1a", 0, 0, 0], ["Cu", "1f", 0.5, 0, 0.5], ["W", "2i", 0.2443, 0.4767, 0.6667], ["O", "2i", 0.003, 0.254, 0.7759], ["O", "2i", 0.032, 0.6899, 0.6623], ["O", "2i", 0.4608, 0.2968, 0.5227], ["O", "2i", 0.4965, 0.7255, 0.9244]], "relaxed_in": "r²SCAN", "starting_structure": "a measured one from the Crystallography Open Database"}, "values": {"host_band_gap_eV": 2.35, "stable_charges": [2, 1, 0, -1, -2], "transition_levels": [{"charges": "+2/+1", "above_valence_band_eV": 0.99, "below_conduction_band_eV": 1.36}, {"charges": "+1/0", "above_valence_band_eV": 1.15, "below_conduction_band_eV": 1.2}, {"charges": "0/-1", "above_valence_band_eV": 1.33, "below_conduction_band_eV": 1.02}, {"charges": "-1/-2", "above_valence_band_eV": 1.81, "below_conduction_band_eV": 0.54}]}, "ground_state": {"method": "r²SCAN", "program": "our DFT code", "energy_above_hull_meV_per_atom": 28, "magnetic_order": "none"}, "notes_on_the_results": {"notes": ["Charges from +2 to −2 were calculated, in a supercell of 60 atoms whose images lie 9.5 Å apart. There, at one mean-value k-point, away from Γ, VASP relaxed eleven defect structures with PBEsol, and then, with r²SCAN, the best at each charge that the defect held. A relaxation stops, often at its first step in the second functional, once it is predicted to gain under 4 meV more in the first or 8 meV in the second, and that gain is counted. One that runs out of steps may have up to 50 meV left. The size correction (after Kumagai and Oba) uses a static permittivity of 20 to 78 by axis. Of three sites it is on the one that is lowest at a charge of +2, by 0.11 and 0.32 eV in PBEsol. Its other charges were started only there, and on another site its levels may differ. Of the eight sites that O has, only three were calculated.", "VASP then ran HSE06 on five of the defect's structures and on the perfect cell, with the atoms held. Those are the states that were stable in r²SCAN or might become so, and the hybrid hasn't tested any other charge. The valence-band top is the perfect cell's highest level, moved by r²SCAN's step from its k-point to the true top, and the gap of 2.3 eV is HSE06's by our DFT code. These values leave out spin–orbit coupling, which narrows the ground state's gap by 0.41 eV.", "As the Fermi level rises through the gap, the defect's charge goes from +2 to +1, then 0, then −1, then −2. (+2/+1) lies 0.99 eV above the valence-band top and 1.36 eV below the conduction-band bottom. (+1/0) lies 1.15 eV above the valence-band top and 1.20 eV below the conduction-band bottom. (0/−1) lies 1.33 eV above the valence-band top and 1.02 eV below the conduction-band bottom. (−1/−2) lies 1.81 eV above the valence-band top and 0.54 eV below the conduction-band bottom.", "Counting from the valence-band top, the study from r²SCAN's energies, in the same gap, has (+2/+1) at 1.10 eV; (+1/0) at 1.17 eV; (0/−1) at 1.45 eV; (−1/−2) at 1.75 eV.", "At a charge of +2, its nearest W (at first 1.79 Å away) moves about 0.35 Å outwards. At a charge of +1, with one unpaired electron and 83% of the atoms' spin on one W, its nearest W (at first 1.79 Å away) moves about 0.25 Å outwards. At a charge of 0, its nearest W (at first 1.79 Å away) moves by under 0.05 Å on average. At a charge of −1, with one unpaired electron and 78% of the atoms' spin on one W, its nearest W (at first 1.79 Å away) moves by under 0.05 Å on average. At a charge of −2, its nearest W (at first 1.79 Å away) moves about 0.05 Å inwards.", "The charges +1 and 0 are stable by 0.09 eV at most, which is within this method's error, so they may not all be stable.", "The remaining notes are on the crystal's structure and ground state.", "The crystal's relaxation began in space group P1 with 12 atoms in the primitive cell, and ended within 0.03 Å of the higher symmetry of space group P-1."]}, "run_times": {"this_property": ["Our DFT code, r²SCAN single point (12 atoms, 64 k-points): 11 s on 4 vCPUs (AMD EPYC).", "Our DFT code, r²SCAN single point (12 atoms, 240 k-points): 10 s on 16 vCPUs (AMD EPYC).", "Our DFT code, HSE06 single point with band energies (12 atoms, 120 k-points, bands at 5 k-points): 4.8 min on 16 vCPUs (AMD EPYC).", "Our DFT code, r²SCAN single point with band energies (12 atoms, 120 k-points, bands at 4 k-points): 25 s on 4 vCPUs (AMD EPYC).", "Our DFT code, r²SCAN DFPT Γ-point phonons, permittivity and Born charges with their ground state (12 atoms, 150 k-points, further k-points of its own for the field's response): 81 s on 16 vCPUs (AMD EPYC).", "pydefect, finite-size charge corrections, 18 runs: 2 to 3 s each on 4 vCPUs, summing to 46 s.", "Its runs, timed or not, include those on the perfect crystal, and the semilocal search for the defect's structures."]}}